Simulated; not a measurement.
{"property": "core-level binding energies and their shifts (XPS)", "surface": "bare Rh(111)", "species": "HCOOH (formic acid), after a reaction on the surface. It is split into CHO2 (bonded to the surface's Rh) and H (bonded to the surface's Rh). Within the adsorbate 1 C–H bond opened.", "structure_from": "r²SCAN+rVV10 in our DFT code relaxed it, after a search with a learned potential. That search was for the whole adsorbate and met this product on the way, so other products may lie lower, and the barrier to it wasn't calculated. In that functional it lies at -1.52 eV from the clean slab and the free adsorbate.", "series": ["Core levels of the products of the adsorption of the carboxylic acids, RCOOH, on bare Rh(111), changing the group R", "Core levels of the products of the adsorption of HCOOH on the close-packed faces of bare metals, changing the metal"], "slab": "The slab was cut from the bulk crystal, with 4 atomic layers. The lowest 2 are held at the bulk's places. Here its cell has 64 Rh, 2 O, C and 2 H in all, on 0.99 nm², which makes 1.01 of the added species per nm².", "definition": "A binding energy is the energy that takes one electron out of that atom's core shell, with the other electrons relaxed and the nuclei held, as in the main line of an X-ray photoelectron spectrum (XPS). It counts from the Fermi level. For a shift from a gas, the clean face's work function is added. A shift is this line less the other, so that a positive one is a higher binding energy. Its initial-state part is the change in the depth of the shell's Kohn–Sham level without a hole, and its final-state part is the rest, which is negative where the hole is better screened. Satellites, multiplets and vibrations are left out.", "method": "Plane-wave PAW DFT in VASP 6.6.1, in r²SCAN, RPBE and PBEsol, all on that one structure, with a cutoff of 450 eV, real-space projectors, Gaussian smearing of 0.15 eV, a Γ-centred 3×3 mesh, and the Coulomb kernel cut off across the vacuum. The PAW files are Rh, O, C and H. Each energy is the difference of two self-consistent total energies, with and without the hole (ΔSCF). The hole is spherical and has no spin, and the rest of the core is frozen. The runs have no spin. The electron goes to the Fermi level. Our own classical correction, for a charge and its mirror image with the calculated dipole, takes out the repulsion of the hole's periodic images. Charges are Bader's, from critic2, and count the hole's own. They're only a rough guide to a shift, since a hole makes its atom's basin swell, and the border between two atoms of one element moves easily. So a species' gain of Bader electrons overstates what the hole draws from the slab, most of all where its atom is bonded to the surface. A bond here is a distance within about 0.4 Å of the sum of two covalent radii.", "scale": "The calculation gives only differences, so each functional is made to match one measured line of each element, which no shift depends on: O 1s at 539.9 eV in H2O gas (as given by Ozaki et al., 2016); C 1s at 290.84 eV in CH4 gas (as given by Wang and Chong, 2025); Rh 3d5/2 at 307.2 eV from the Fermi level in rhodium (as given by the X-Ray Data Booklet).", "known_errors": "Our lab check was on faces of metals, clean and with atoms or small molecules. r²SCAN missed 19 measured shifts of the substrate's own top atoms by 0.07 eV on average, or 20% of their mean size (RPBE by 0.06 eV and PBEsol by 0.06 eV), and by 0.1 at most, and had the right sign in 15 of the 15 of 0.2 eV or more. It missed 34 binding energies by 0.20 eV on average, or 0.05% (RPBE by 0.26 eV and PBEsol by 0.27 eV), and by 0.7 at most. In a change of those from one species or surface to another it missed by 0.29 eV, or 23% of the changes' mean size. That met our own marks. On the molecules by which we chose the PAW files, r²SCAN's shifts differed on average from those of all-electron PySCF, whose whole core relaxes, by 0.03 eV for O (2%; 8 molecules; 0.05 eV in the final-state part alone) and 0.05 eV for C (1%; 10 molecules; 0.03 eV in the final-state part alone). No all-electron calculation has tested the frozen core of Rh. In tests on Al, Cu or Ru, a line moved by 0.02 eV on average and 0.07 at most with the holes twice as far apart, at the same coverage (6 holes, in PBEsol); by 0.01 eV on average and 0.02 at most with a finer k-mesh (6 holes, in PBEsol); by 0.04 eV on average and 0.14 at most with a cutoff of 600 eV and exact projectors (6 holes, in r²SCAN). At the top of a tall species the holes' distance moved one by 0.11 eV. No thicker slab of a metal was tested. No shift of a surface species from a free molecule was checked against measurements, and such a one also has the error of the face's vacuum level. The lines are for this coverage, and include the field of the species in the other cells. In three PBEsol tests outside metals, a quarter of the coverage moved a line by 0.14 to 0.37 eV, or 14 to 27% of the species' change to the vacuum level. A line also depends on its structure: bonds 0.02 Å shorter moved one molecule's Hf 4f by 0.22 eV.", "substrate": {"about": "Its own lines are of a hole in a supercell of 64 atoms of the bulk crystal, at the slab's calculated lattice. The scales' crystals have lattices of their own, so even a pure metal's line can differ a little from the one that sets its scale.", "binding_energy_eV": {"Rh 3d5/2": {"r²SCAN": 307.22, "RPBE": 307.22, "PBEsol": 307.22}}, "clean_face's_work_function_eV": {"r²SCAN": 5.14, "RPBE": 4.97, "PBEsol": 5.29}, "work_function_with_the_species_in_r²SCAN_eV": 5.23}, "lines": [{"line": "O 1s", "atom": "O1", "which_is": "O in CHO2, bonded to C, and to Rh of the surface", "atoms_like_it_with_itself": 1, "bond_lengths_ang": {"C": [1.25], "surface Rh": [2.13]}, "height_over_the_clean_face's_outermost_heavy_atom_ang": 2.1, "binding_energy_eV": {"r²SCAN": 530.94, "RPBE": 530.95, "PBEsol": 531.05}, "shifts": [{"from": "free HCOOH's O bonded to C", "eV": {"r²SCAN": -2.81, "RPBE": -2.87, "PBEsol": -2.62}, "initial-state_part_in_r²SCAN_eV": 1.31, "final-state_part_in_r²SCAN_eV": -4.12}], "in_r²SCAN": {"bader_charge_without_and_with_the_hole_e": [-1.11, -0.73], "species'_gain_of_bader_electrons_with_the_hole": 0.71, "correction_for_the_hole's_images_already_included_eV": -0.01}}, {"line": "C 1s", "atom": "C2", "which_is": "C in CHO2, bonded to 2 O, and to Rh of the surface", "atoms_like_it_with_itself": 1, "bond_lengths_ang": {"O": [1.25, 1.33], "surface Rh": [1.97]}, "height_over_the_clean_face's_outermost_heavy_atom_ang": 1.9, "binding_energy_eV": {"r²SCAN": 286.85, "RPBE": 286.72, "PBEsol": 286.87}, "shifts": [{"from": "free HCOOH's C bonded to H and 2 O", "eV": {"r²SCAN": -3.74, "RPBE": -3.75, "PBEsol": -3.43}, "initial-state_part_in_r²SCAN_eV": 0.74, "final-state_part_in_r²SCAN_eV": -4.48}], "in_r²SCAN": {"bader_charge_without_and_with_the_hole_e": [1.41, 0.42], "species'_gain_of_bader_electrons_with_the_hole": 0.98, "correction_for_the_hole's_images_already_included_eV": 0.0}}, {"line": "O 1s", "atom": "O3", "which_is": "O in CHO2, bonded to H and C", "atoms_like_it_with_itself": 1, "bond_lengths_ang": {"H": [0.97], "C": [1.33]}, "height_over_the_clean_face's_outermost_heavy_atom_ang": 3.0, "binding_energy_eV": {"r²SCAN": 532.84, "RPBE": 532.83, "PBEsol": 532.8}, "shifts": [{"from": "free HCOOH's O bonded to H and C", "eV": {"r²SCAN": -2.78, "RPBE": -2.85, "PBEsol": -2.68}, "initial-state_part_in_r²SCAN_eV": 0.47, "final-state_part_in_r²SCAN_eV": -3.25}], "in_r²SCAN": {"bader_charge_without_and_with_the_hole_e": [-1.21, -0.86], "species'_gain_of_bader_electrons_with_the_hole": 0.67, "correction_for_the_hole's_images_already_included_eV": -0.05}}, {"line": "Rh 3d5/2", "atom": "Rh4", "which_is": "surface Rh bonded to H and 9 Rh, and to C of the species", "atoms_like_it_with_itself": 1, "bond_lengths_ang": {"H": [1.83], "Rh": "2.68 to 2.80", "species C": [1.97]}, "height_over_the_clean_face's_outermost_heavy_atom_ang": 0.2, "binding_energy_eV": {"r²SCAN": 307.37, "RPBE": 307.32, "PBEsol": 307.27}, "shifts": [{"from": "the substrate's own line", "eV": {"r²SCAN": 0.15, "RPBE": 0.1, "PBEsol": 0.05}, "initial-state_part_in_r²SCAN_eV": -0.23, "final-state_part_in_r²SCAN_eV": 0.38}], "in_r²SCAN": {"bader_charge_without_and_with_the_hole_e": [0.07, -0.05], "correction_for_the_hole's_images_already_included_eV": 0.0}}, {"line": "Rh 3d5/2", "atom": "Rh5", "which_is": "surface Rh bonded to H and 9 Rh", "atoms_like_it_with_itself": 2, "bond_lengths_ang": {"H": [1.86], "Rh": "2.62 to 2.77"}, "height_over_the_clean_face's_outermost_heavy_atom_ang": 0.0, "binding_energy_eV": {"r²SCAN": 306.73, "RPBE": 306.73, "PBEsol": 306.72}, "shifts": [{"from": "the substrate's own line", "eV": {"r²SCAN": -0.49, "RPBE": -0.49, "PBEsol": -0.49}, "initial-state_part_in_r²SCAN_eV": -0.55, "final-state_part_in_r²SCAN_eV": 0.06}], "in_r²SCAN": {"bader_charge_without_and_with_the_hole_e": [0.01, -0.11], "range_of_the_like_atoms'_initial-state_shifts_from_this_one_eV": [0.0, 0.08], "correction_for_the_hole's_images_already_included_eV": 0.0}}, {"line": "Rh 3d5/2", "atom": "Rh6", "which_is": "surface Rh bonded to 9 Rh, and to O of the species", "atoms_like_it_with_itself": 1, "bond_lengths_ang": {"Rh": "2.65 to 2.74", "species O": [2.13]}, "height_over_the_clean_face's_outermost_heavy_atom_ang": 0.1, "binding_energy_eV": {"r²SCAN": 307.06, "RPBE": 307.04, "PBEsol": 307.04}, "shifts": [{"from": "the substrate's own line", "eV": {"r²SCAN": -0.16, "RPBE": -0.18, "PBEsol": -0.17}, "initial-state_part_in_r²SCAN_eV": -0.25, "final-state_part_in_r²SCAN_eV": 0.09}], "in_r²SCAN": {"bader_charge_without_and_with_the_hole_e": [0.17, 0.03], "correction_for_the_hole's_images_already_included_eV": 0.0}}], "agreement_of_the_functionals": {"shifts_whose_sign_they_agree_on": 5, "shifts_whose_sign_they_disagree_on": 0, "other_shifts_within_0.1_eV_of_zero_in_one_or_more": 1, "their_mean_span": "0.15 eV, or 9% of the shifts' mean size"}, "clean_face's_top_atoms'_binding_energies_in_r²SCAN_eV": ["Rh bonded to 9 Rh, 0.0 Å deep: 306.79", "Rh bonded to 12 Rh, 2.2 Å deep: 307.41"], "structure": {"about": "In Å, with z along the outward normal. The atoms with lines are numbered, and the rest of the species and the slab's nearest atoms follow.", "cell_ang": [[10.714, 0.0, 0.0], [-5.357, 9.279, 0.0], [0.0, 0.0, 20.0]], "atoms": ["O1 0.00 0.00 0.00", "C2 1.23 -0.16 -0.16", "O3 1.93 -0.49 0.92", "Rh4 2.07 0.23 -1.89", "Rh5 0.70 2.65 -2.07", "Rh6 -0.64 0.27 -2.01", "H 2.86 -0.58 0.64", "H 2.11 1.89 -1.11", "Rh -0.60 4.92 -2.09", "Rh -0.59 3.36 -4.25", "Rh -1.91 1.03 -4.20", "Rh 2.08 3.36 -4.24", "Rh -1.95 2.60 -2.09", "Rh 2.08 4.93 -2.08", "Rh -3.30 0.27 -2.09", "Rh 3.43 -2.06 -2.08", "Rh -1.96 -2.06 -2.09", "Rh 0.75 1.05 -4.23", "Rh 0.74 -2.10 -2.10", "Rh -0.59 -1.27 -4.23", "Rh 4.76 0.26 -2.08", "Rh 3.45 2.61 -2.07", "Rh 2.08 -1.26 -4.23", "Rh 3.41 1.04 -4.22"]}, "run_times": ["the ground state of a slab in VASP, in PBEsol and then RPBE and then r²SCAN (69 atoms): 1,336 s on 16 vCPUs (Intel Xeon).", "a core hole of a slab in VASP, in PBEsol and then RPBE and then r²SCAN, 6 runs (69 atoms): 1,423 to 2,785 s each on 16 vCPUs (AMD EPYC, Intel Xeon)."]}